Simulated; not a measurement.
{"formula": "MoSeS", "space_group": "P-6m2", "property": "point defect", "of": {"defect": "interstitial H"}, "method": {"name": "r²SCAN+rVV10 supercell at one k-point, searched from several starting structures in PBEsol, corrected for its size, and set against HSE06's band edges", "program": "VASP 6.6.1, with our DFT code for the band edges and the permittivity, and pydefect 0.10.1 for the correction", "known_error": "Hydrogen's levels were 0.07 eV from measured ones on average in eight semiconductors; formation energies were 0.5 eV off for Schottky and Frenkel pairs, nearly all in halides, and a like calculation of neutral oxygen vacancies was 0.8 eV off."}, "notes": ["Charges from +1 to −1 were calculated, in a supercell of 54 atoms whose images lie 9.7 Å apart. There, at one mean-value k-point, away from Γ, VASP relaxed 13 defect structures with PBEsol, and then, with r²SCAN+rVV10, the best at each charge that the defect held. A relaxation stops, often at its first step in the second functional, once it is predicted to gain under 4 meV more in the first or 8 meV in the second, and that gain is counted. One that runs out of steps may have up to 50 meV left. The size correction (after Kumagai and Oba) uses a static permittivity of 6.4 to 15.8 by axis.", "H₂ is taken as no richer than at 1000 K and 1 bar, and all else is at 0 K. Steam and hydrogen's other gaseous compounds are counted only as solids at 0 K, so in a crystal that hydrogen reduces easily the true formation energy is higher.", "Only its likeliest places were calculated, so a lower one may have been missed. Only the nearest neighbours are listed, so longer bonds may be left out."], "caution": "Some of these results are doubtful; see the notes after them.", "values": {"host_band_gap_eV": 0.99, "stable_charges": [1, 0], "transition_levels": [{"charges": "+1/0", "above_valence_band_eV": 0.93, "below_conduction_band_eV": 0.06, "kind": "shallow donor"}], "formation_energy_with_fermi_level_at_valence_band_top_eV": {"+1": 0.74, "0": 1.67}, "formation_energy_with_fermi_level_in_mid_gap_eV": 1.24, "growth_for_these_energies": {"favours_the_defect": "most", "chemical_potentials_from_elements_at_0_K_eV": {"H": -0.71}, "in_equilibrium_with": ["H₂ gas at 1000 K and 1 bar"]}}, "structure": {"cell": {"a": 3.237, "c": 12.766}, "sites": [["Mo", "1a", 0, 0, 0], ["Mo", "1d", "1/3", "2/3", 0.5], ["Se", "2g", 0, 0, 0.3683], ["S", "2h", "1/3", "2/3", 0.1204]], "relaxed_in": "r²SCAN+rVV10", "starting_structure": "a calculated one from the Alexandria database"}, "ground_state": {"method": "r²SCAN+rVV10", "program": "our DFT code", "energy_above_hull_meV_per_atom": 13, "magnetic_order": "none"}, "notes_on_the_results": {"notes": ["Aligned by the mean electrostatic potential, HSE06's valence-band top lies 0.25 eV below r²SCAN+rVV10's, and its conduction-band bottom 0.06 eV above r²SCAN+rVV10's, whose gap is 0.67 eV with the supercell's settings. Unless it is said below, a deep level stays put while those edges move, so its depth changes by that edge's shift.", "The level (+1/0) is shallow: no deeper state of its electron was found by a search that began in PBEsol, and a hydrogen-like model with a calculated band mass of 0.61 free-electron masses binds it by roughly 0.061 eV.", "At a charge of +1, it has 3 Mo at 1.86 to 1.89 Å.", "With the Fermi level at the valence-band top, the formation energy is 3.49 eV at a charge of −1. By these runs that charge is never stable, and in a larger cell the defect may not keep it.", "The remaining notes are on the crystal's structure and ground state.", "At its size, the gap in r²SCAN+rVV10 is typically 20 to 40% too narrow, by our tests, and can be under half the real one."]}, "run_times": {"this_property": ["Our DFT code, r²SCAN single point, 2 runs (6 atoms): 5 s (98 k-points) and 7 s (432 k-points) on 4 vCPUs (AMD EPYC).", "Our DFT code, r²SCAN single point with band energies, 3 runs (6 atoms): from 6 s (300 k-points, bands at 13 k-points) to 13 s (300 k-points, bands at 124 k-points) on 4 vCPUs (AMD EPYC), summing to 30 s.", "Our DFT code, HSE06 single point with band energies (6 atoms, 243 k-points, bands at 2 k-points): 40 s on 16 vCPUs (AMD EPYC).", "Our DFT code, HSE06 single point (6 atoms, 243 k-points): 28 s on 16 vCPUs (AMD EPYC).", "Our DFT code, r²SCAN DFPT Γ-point phonons, permittivity and Born charges with their ground state (6 atoms, 300 k-points, further k-points of its own for the field's response): 24 s on 16 vCPUs (AMD EPYC).", "pydefect, finite-size charge corrections, 17 runs: 2 to 4 s each on 4 vCPUs (AMD EPYC), summing to 39 s.", "Its runs, timed or not, include those on the perfect crystal, and any on an element, but not those behind its hull of competing phases."]}}